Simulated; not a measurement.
{"formula": "PbTmCuSe3", "space_group": "Pnma", "property": "effective masses", "method": {"name": "r²SCAN without spin–orbit coupling or phonons, as the bare bands' conductivity masses, averaged over each edge's carriers at 300 K", "program": "Our DFT code and BoltzTraP2 26.3.1", "known_error": "Without spin–orbit coupling, masses in compounds of Tl, Pb, Bi, Po or At can be far off, and in our tests on two lead chalcogenides were about four times the measured ones or more."}, "notes": ["A carrier's mass is the harmonic mean over directions.", "The distance to the next band is the least at one k-point, among the states within 0.1 eV of the edge.", "Spin–orbit coupling on its heavy atoms can change the masses markedly.", "Real 4f levels, which are left out, can lie within the gap, and then take the place of a band edge.", "Coordinates of k are in the reciprocal axes of the conventional cell.", "The remaining notes are on the crystal's structure and ground state.", "Tm is calculated as trivalent, with its 4f electrons held in the core, so their moment and levels are left out. Its PAW file is pslibrary's, regenerated with an added f projector that was set by agreement with VASP.", "Tm's empty 4f level may really lie below the conduction band, and narrow the gap.", "r²SCAN puts Cu's and Ag's filled d levels too high, so such a compound's gap is typically 0.6 to 1.1 eV too narrow, and can close.", "With spin–orbit coupling a gap in r²SCAN is usually too narrow, so it needn't be nearer the real one than the gap without.", "The ground state's values with spin–orbit coupling are our DFT code's without it, plus the changes that VASP finds in r²SCAN, since our DFT code can't add it with our PAW files that hold 4f electrons in the core."], "caution": "The crystal's structure or ground state is in some doubt; see the notes after the results.", "values": {"electron_mass_mₑ": 0.57, "electron_masses_by_direction_mₑ": {"along b": 0.44, "along c": 0.49, "along a": 1.1}, "electron_density_of_states_mass_mₑ": 2.0, "effective_density_of_conduction_states_at_300_K_per_cm3": 7.3e+19, "conduction_bottom_at": "near k = (0, 0.36, 0)", "distance_to_the_next_conduction_band_eV": 0.0, "hole_mass_mₑ": 0.91, "hole_masses_by_direction_mₑ": {"along b": 0.46, "along a": 1.5, "along c": 2.3}, "hole_density_of_states_mass_mₑ": 1.1, "effective_density_of_valence_states_at_300_K_per_cm3": 3e+19, "valence_top_at": "Γ", "distance_to_the_next_valence_band_eV": 0.0}, "structure": {"cell": {"a": 10.488, "b": 4.024, "c": 13.531}, "sites": [["Pb", "4c", 0.2254, 0.25, 0.0044], ["Tm", "4c", 0.4809, 0.25, 0.244], ["Cu", "4c", 0.2627, 0.25, 0.7207], ["Se", "4c", 0.0834, 0.25, 0.6084], ["Se", "4c", 0.2341, 0.25, 0.3286], ["Se", "4c", 0.454, 0.25, 0.6161]], "relaxed_in": "r²SCAN", "starting_structure": "a calculated one from the Materials Project"}, "ground_state": {"method": "r²SCAN", "program": "our DFT code", "energy_above_hull_meV_per_atom": 0, "magnetic_order_without_4f_moments": "none"}, "notes_on_the_results": {"notes": ["The remaining notes are on the crystal's structure and ground state.", "The ground state's band edges weren't searched for again with spin–orbit coupling, so its gap with that may be too wide."]}, "run_times": {"this_property": ["Our DFT code, r²SCAN single point with band energies, 6 runs (24 atoms, 20 k-points): from 18 s (bands at 28 k-points) to 86 s (bands at 320 k-points) on 16 vCPUs (AMD EPYC), summing to 6.1 min.", "Our DFT code, r²SCAN single point with band energies (24 atoms, 20 k-points, bands at 1 k-point): 29 s on 4 vCPUs (AMD EPYC).", "BoltzTraP2, band interpolation and Boltzmann transport (24 atoms, 12 bands, 655 irreducible k-points): 17 s on 4 vCPUs (AMD EPYC).", "Together these used 1.7 vCPU-hours."]}}